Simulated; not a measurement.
{"step": "Ni(PF3)4* → Ni(PF3)3* + PF3*", "covered_by": "Cl*, 8 in the cell, or 5.2 a nm²", "face": "NiSi(111)", "about": "Part of a network of reactions for the thermal atomic layer deposition of NiSi on itself. The slab was cut from the crystal at rev-vdW-DF2's lattice (a = 5.156, b = 3.364, c = 5.600 Å), and is 8.2 Å thick, with its lowest 57% of atoms held and Ni and Si outermost. In rev-vdW-DF2 it had the lowest surface energy, by only 1 to 3%, of 39 endings of 9 low-index faces that aren't polar, each in its smallest cell, at chemical potentials midway between those of the film's equilibria with its two neighbouring solids. In rev-vdW-DF2's tests of this slab with Cl, CO and an adatom, a finer k-mesh than the energies' moved an energy of adsorption by up to 0.01 eV (0.8%), a wider cell (where the site was the same) by 0.009 eV (0.7%), and more held layers by 0.03 eV (2.3%), where the percentages are of those energies' mean size.", "method": "Plane-wave PAW DFT in our DFT code. rev-vdW-DF2 made the structures and vibrations, from starts that learned potentials proposed, and r²SCAN+rVV10, optB88-vdW and RPBE are single points on those structures. optB88-vdW is close kin to rev-vdW-DF2, so their agreement shows little. RPBE has no dispersion, so it binds large fragments too weakly, to the slab and to each other. A star marks what is adsorbed. Energies are electronic, with no zero-point energy unless they say so. PET-MAD ran with D3 dispersion. The slab is Ni56Si64, with its lowest 68 atoms held, in a cell of 1.54 nm² by 30 Å, with a dipole correction. Its k-mesh is 2×2 shifted for structures and 3×3 shifted for energies, which are extrapolated from a Gaussian smearing of 0.2 eV. Each energy had a search for lower electronic states. rev-vdW-DF2's also tested for a magnet, and the other methods have spin only where it found one. In a bond or a structure the slab's atoms are marked (s) and the layer's (l), and z is from the slab's highest atom under the layer alone. Atoms count as bonded within 1.22 times the sum of their covalent radii plus 0.1 Å, and hollows of different stacking aren't told apart. Wavenumbers are with the slab held still, so by the reduced mass the stretch of a bond to one of its atoms is too low, by up to about half where that atom is much the lighter. The layer is held still too, so the stretch of a heavy atom's bond to one of its light atoms can be several times too low. The layer's copies are spectators, and whatever the equation names is added to them. Every structure has that same count, which stay whole on the slab but are arranged anew, and its energy is taken against the layer alone, as its own search arranged it, which needn't be the lowest way. What is added can squeeze the spectators into the rest of a small cell, which can cost more than on a wide face at this coverage. Only a metal atom that is added, bare or in a complex, may bond to spectators, and not if one of its ligands is their like. Any other bond to one counts as another species, and so as another step. Whether such a layer would form, or last at a process's temperature, isn't tested here. Each reactant and product is at its lowest found, in a cell of its own with the whole layer. But Ni(PF3)4* was sought by landing the free molecule, so a lower form may lie behind a barrier. A path may pass through such a form, and the values still count from the given one.", "the_layer_alone_in_rev-vdW-DF2": {"copies_by_their_bonds": {"Cl to 1 Si": 8}}, "search": "The learned potential PET-MAD began 18 scans and 40 guesses with the bonds half made, tried tops in 96 further arrangements of the spectators, and refined the lowest. A further search put DFT's top on the clean face among the spectators. DFT tried only the lowest few paths, and a lower one may exist. Moves between sites, of the spectators too, are taken to be faster than the step.", "known_errors": ["Against 15 barriers of small molecules on Ru, Rh, Ir and NiAl, derived from measurements (three are those of functionals that match molecular beams, one of them RPBE), the mean absolute error was 0.41 eV (46% of the mean size) in rev-vdW-DF2, 0.50 (55%) in r²SCAN+rVV10, 0.35 (39%) in optB88-vdW and 0.16 (18%) in RPBE. On average rev-vdW-DF2 put the 7 from the gas 0.56 eV (77%) too low, the 5 splittings on the surface 0.29 eV (31%) too low and the 3 recombinations 0.28 eV (22%) too high. In rev-vdW-DF2, 29 differences between them of over 0.2 eV (0.87 on average) were 58% off, and 86% had the right sign. So rev-vdW-DF2 missed our pass mark (0.2 eV and 25%, with differences under 50% off and 85% right in sign). RPBE met it. Trends between faces are barely tested. No measured case had a halogen, a precursor or a large ligand, or was on Mo or a silicide.", "In all 26 whole reactions that were checked against tabulated enthalpies (of metal halides, carbonyls and RuO₄), all four methods put the way from the gaseous precursor to the film too far uphill, by a mean 1.6 to 1.9 eV a molecule (47% to 57% of the mean size). Their spread doesn't show this error, and how it's shared among the steps is unknown.", "That check is of clean faces. Among spectators only two values were checked, water's binding among O on Ru and CO's barrier to burning among O on Rh (with 0.44 of a layer, against the measured 0.5), and the mean absolute error was 0.18 eV (20% of the mean size) in rev-vdW-DF2, 0.33 (37%) in r²SCAN+rVV10, 0.18 (21%) in optB88-vdW and 0.27 (30%) in RPBE. These are too few for a pass.", "A lower arrangement may exist. A fragment that is no step's reactant has seldom had such a start.", "Of 161 random states and tops on covered faces, a search twice as long from another seed found one lower by over 0.1 eV for 29 (18%), by 1.12 eV at most, and only a higher one for 25. It found one for 1 of the 2 that had none.", "In 14 random cases with no spin in the narrower cells, VASP's r²SCAN+rVV10 gave the saddles' heights over their two ends within 0.008 eV of this program's on average (1.0% of their mean size), and 0.04 eV at worst."], "outcome": "The top is a saddle that was converged on DFT's forces, with a negative curvature along its mode. DFT relaxations from its two sides gave the structures before and after it. Those could stop at 0.05 eV/Å, so either may be a shelf and no true minimum.", "top_above_the_reactants_eV": {"covered": {"r²SCAN+rVV10": 1.91, "optB88-vdW": 1.53, "RPBE": 1.64}, "clean": {"rev-vdW-DF2": 0.93, "r²SCAN+rVV10": 0.93, "optB88-vdW": 0.91, "RPBE": 1.56}}, "top_above_the_free_molecule_eV": {"covered": {"r²SCAN+rVV10": 1.28, "optB88-vdW": 0.76, "RPBE": 2.0, "signs": "agree"}, "clean": {"rev-vdW-DF2": 0.4, "r²SCAN+rVV10": 0.3, "optB88-vdW": 0.18, "RPBE": 1.81}}, "rise_of_the_top_from_the_clean_face_eV": {"r²SCAN+rVV10": 0.99, "optB88-vdW": 0.59, "RPBE": 0.18, "signs": "agree"}, "rates": {"about": "By transition-state theory, at kT/h over the highest in free energy of the top and the two sides, with no tunnelling, diffusion or count of equivalent paths. Where two fragments meet, a constant is per site, and is to be multiplied by both coverages. The adsorbate's atoms vibrate harmonically on a rigid slab, with imaginary modes and those under 50 cm⁻¹ raised to that, which understates the entropy of what is loosely bound. They leave out the layer's own vibrations and the entropy of its arrangements. The products apart have no energy here, so no rise to them is counted.", "°C": [200, 300, 400], "forward": {"rev-vdW-DF2_zero_point_change_to_the_top_eV": -0.06, "rev-vdW-DF2_prefactor_over_the_top_at_300_°C_per_s": "1.1e+14", "log10_rate_constant_per_s": {"rev-vdW-DF2": [-2.4, 0.5, 2.6], "r²SCAN+rVV10": [-5.7, -2.2, 0.3], "optB88-vdW": [-1.7, 1.2, 3.1], "RPBE": [-2.8, 0.2, 2.3], "range": [4.0, 3.4, 2.8], "range_without_RPBE": [4.0, 3.4, 2.8]}}, "from_the_gas": {"about": "Of an ideal gas that is trapped at every collision, and then either leaves or takes this step, on 15 sites a nm². It assumes a free way to where the path begins, which may be a ready hole in the layer, so the real chance may be orders of magnitude lower.", "collisions_per_site_and_s_at_10_Pa": [4000.0, 3600.0, 3300.0], "log10_chance_per_collision_if_the_way_in_is_free": {"rev-vdW-DF2": [-14.8, -12.6, -11.1], "r²SCAN+rVV10": [-16.9, -14.3, -12.5], "optB88-vdW": [-11.4, -9.8, -8.6], "RPBE": [-24.5, -20.6, -17.9], "range": [13.1, 10.8, 9.3], "range_without_RPBE": [5.5, 4.5, 3.9]}}}, "in_rev-vdW-DF2": {"apart": {"Ni(PF3)4*": "it lies clear of the slab"}, "along_the_path": {"before": {"eV_against_the_top_on_the_structures_mesh": -1.16, "parting_Ni1–P11_Å": 2.1, "bonded": "it lies clear of the slab"}, "top": {"eV_against_the_top_on_the_structures_mesh": 0.0, "parting_Ni1–P11_Å": 3.32, "bonded": "it lies clear of the slab"}, "after": {"eV_against_the_top_on_the_structures_mesh": -0.36, "parting_Ni1–P11_Å": 4.43, "bonded": "it lies clear of the slab; Ni to a spectator's Cl"}}, "at_the_top": {"bonds_to_the_slab_Å": "none, and the nearest contact is 3.31 Å", "own_bonds_Å": {"Ni1–P3": 2.08, "F2–P3": 1.58, "P3–F4": 1.58, "P3–F5": 1.59, "Ni1–P7": 2.09, "F6–P7": 1.58, "P7–F8": 1.58, "P7–F9": 1.58, "F10–P11": 1.59, "P11–F13": 1.59, "Ni1–P15": 2.09, "F14–P15": 1.58, "P15–F16": 1.59, "P15–F17": 1.59}, "bader_charge_e": -0.07, "bader_charges_e": {"Ni1": 0.09, "F2": -0.79, "P3": 2.34, "F4": -0.79, "F5": -0.79, "F6": -0.79, "P7": 2.35, "F8": -0.79, "F9": -0.79, "F10": -0.81, "P11": 2.37, "F12": -0.8, "F13": -0.78, "F14": -0.79, "P15": 2.33, "F16": -0.81, "F17": -0.8}, "work_function_eV": {"the_layer_alone": 5.55, "with_it": 5.56}, "wavenumbers_cm-1": "41i 5 10 13 17 21 24 26 36 40 42 44 48 49 53 56 61 84 147 150 152 193 199 200 232 305 310 321 321 333 337 340 351 355 356 442 476 479 495 766 779 789 794 796 809 814 821 823 827 837 875", "to_the_nearest_spectators_Å": ["Ni1–Cl(l) 3.21", "F4–Cl(l) 3.35", "F12–Cl(l) 3.69"], "structure_Å": "Ni1 0.00 0.00 4.80; F2 -1.43 -1.38 7.16; P3 -0.94 -1.63 5.68; F4 -2.30 -2.21 5.11; F5 -0.22 -3.02 5.91; F6 2.62 0.01 6.66; P7 1.59 0.88 5.83; F8 1.17 1.87 6.98; F9 2.65 1.79 5.10; F10 1.05 -3.04 2.92; P11 2.17 -2.30 3.78; F12 3.34 -2.36 2.69; F13 2.63 -3.54 4.65; F14 -2.37 1.95 4.82; P15 -1.33 1.29 3.83; F16 -2.35 0.78 2.73; F17 -0.88 2.62 3.08; Cl(l) 1.50 0.41 1.99; Cl(l) -3.60 -2.64 2.04; Cl(l) 6.29 -4.40 1.81"}}, "notes": ["In RPBE the reactant lies above the free molecule at this structure, so barriers and rates from that state mean little there."], "run_times": ["a search for a fragment's layers with the learned potential PET-MAD (144 atoms): 4,273 s on 16 vCPUs (AMD EPYC).", "anneals by molecular dynamics, and relaxations with a learned potential, and not DFT (128 atoms): 38 s on one shared H100.", "relaxations with a learned potential, and not DFT (128 atoms): 1 s on one shared H100.", "rev-vdW-DF2 relaxation of a slab in our DFT code, 5 runs (128 atoms): 82 to 273 s each on 16 vCPUs (AMD EPYC, Intel Xeon).", "rev-vdW-DF2 single point on a slab in our DFT code, with a search for lower electronic states, 3 runs (128 atoms): 42 to 1,439 s each on 16 vCPUs (AMD EPYC, Intel Xeon).", "a search for a fragment's poses with the learned potential PET-MAD (137 atoms): 1,362 s on 16 vCPUs (AMD EPYC).", "a search for a step's saddles with the learned potential PET-MAD, 3 runs (137 to 145 atoms): 1,674 to 3,687 s each on 16 vCPUs (AMD EPYC).", "a search for a fragment's poses among spectators with the learned potential PET-MAD (145 atoms): 608 s on 16 vCPUs (Intel Xeon).", "rev-vdW-DF2 search for a saddle and its ends in our DFT code, with the learned potential PET-MAD choosing the steps, 2 runs (145 atoms): 725 to 5,932 s each on 16 vCPUs (AMD EPYC, Intel Xeon).", "r²SCAN+rVV10 single point on a slab in our DFT code, with a search for lower electronic states, 2 runs (128 to 145 atoms): 356 to 946 s each on 16 vCPUs (AMD EPYC, Intel Xeon).", "optB88-vdW single point on a slab in our DFT code, with a search for lower electronic states, 2 runs (128 to 145 atoms): 119 to 173 s each on 16 vCPUs (AMD EPYC, Intel Xeon).", "RPBE single point on a slab in our DFT code, with a search for lower electronic states, 2 runs (128 to 145 atoms): 103 to 181 s each on 16 vCPUs (Intel Xeon).", "a run of our DFT code that needed more memory (145 atoms): 1,180 s on 16 vCPUs (AMD EPYC).", "rev-vdW-DF2 single point on a slab in our DFT code, with a search for lower electronic states (145 atoms): 365 s on 32 vCPUs (AMD EPYC).", "rev-vdW-DF2 force constants of an adsorbate by finite differences in our DFT code, 3 runs (145 atoms): 905 to 2,765 s each on 16 vCPUs (AMD EPYC, Intel Xeon)."]}